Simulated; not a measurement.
{"material": "amorphous Si₈₂Al₉Sr₉ oxide", "family": "silicate glasses and oxynitrides", "design": {"base": "Si", "second": "Sr", "second_percent": 9, "third": "Al", "third_percent": 9, "fourth": null, "fourth_percent": 0, "nitrogen": 0}, "nominal_atomic_percent": {"Al": 3.14, "O": 65.1, "Si": 28.62, "Sr": 3.14}, "method": "The learned potential PET-MAD-S 1.6 cooled 6 melts of about 101 atoms (starting temperature 3900 to 4500 K) at 86 to 99 K/ps, with its pressure corrected to DFT's, to 45% of their starting temperature, and then to 300 K in a few ps. r²SCAN+rVV10 then relaxed each glass's atoms and volume at 0 K. Springs kept the hot anions from pairing. So fast a quench leaves more disorder than a real glass has, and the composition may really crystallise or unmix. VASP then calculated the cells in r²SCAN+rVV10 at one k-point, without spin. A cell counts as relaxed if no force is over 0.15 eV/Å. A learned potential proposes how the ions follow a strain or a field, and directions in which it slides are pinned. That can leave one cell's modulus a fifth too high. The moduli are Voigt's averages, an upper bound. Neighbours are counted within 1.32 times the cation's usual distance to its three nearest anions, and their means are over the cations. The mean bond length averages each kind of bond's median. The formation energy is from the elements' crystals and molecules, whose runs had their own cutoff and k-meshes, with no correction. The electrons' responses are plain r²SCAN's. The spectrum is of independent electrons on a finer mesh, with the empty bands raised by HSE06's shift. Tauc's line is fitted where α is 30,000 to 200,000 per cm, and no gap is given where it ends well below the cells' lowest transitions. The index is at 633 nm, from ε∞ in a finite field, with that spectrum's dispersion.", "check_against_measurements": {"summary": "Against measurements on dense films and bulk glasses of oxides and oxynitrides, this method's mean error, and its root-mean-square error in a change, were: density 1% low and 5% (45 cases); Young's modulus 18% low and 21% (29 cases); index 1% high and 3% (34 cases); dielectric constant κ 3% low and 37% (76 cases); Tauc gap 13% low and 23% (31 cases, and 1 with no value). Over amorphous materials of all sorts, they were 1% high and 2% for 50 bond lengths, and 1% high and 13% for 53 coordination numbers. No formation energy or thermal conductivity was compared.", "properties": {"density": {"bar": "met", "least_change_taken_as_resolved": "12%"}, "Young's modulus": {"bar": "missed, with an error in a change of 21% (23% among films), against a bar of 11% and 64% for predicting no change", "least_change_taken_as_resolved": "26%"}, "refractive index": {"bar": "missed, with an error in a change of 4.1% among films, against a bar of 3.5% and 19% for predicting no change", "least_change_taken_as_resolved": "7%"}, "dielectric constant κ": {"bar": "missed, with an error in a change of 37% (45% among films), against a bar of 15% and 90% for predicting no change", "least_change_taken_as_resolved": "57%"}, "Tauc gap": {"bar": "missed, with an error in a change of 23%, against a bar of 9% and 39% for predicting no change", "least_change_taken_as_resolved": "26%"}, "mean bond length": {"bar": "missed, with an error in a change of 2.7% among films, against a bar of 2% and 22% for predicting no change", "least_change_taken_as_resolved": "4%"}, "mean coordination number": {"bar": "missed, with an error in a change of 13% (15% among films), against a bar of 10% and 69% for predicting no change", "least_change_taken_as_resolved": "17%"}}}, "density_g_per_cm3": {"mean": 2.509, "standard_error": 0.013, "cells": 6}, "youngs_modulus_gpa": {"mean": 66.16, "standard_error": 3.371, "cells": 6}, "refractive_index": {"mean": 1.509, "standard_error": 0.003, "cells": 4}, "static_dielectric_constant": {"mean": 5.057, "standard_error": 0.14, "cells": 4}, "tauc_gap_ev": {"mean": 7.085, "standard_error": 0.114, "cells": 4}, "mean_coordination": {"mean": 4.203, "standard_error": 0.028, "cells": 6}, "mean_bond_length_angstrom": {"mean": 1.768, "standard_error": 0.009, "cells": 6}, "formation_energy_ev_per_atom": {"mean": -3.033, "standard_error": 0.006, "cells": 6}, "reuss_lower_bound_on_youngs_modulus_gpa": 56.556, "neighbours": {"Al": {"O": {"number": 4.05, "median_distance_angstrom": 1.757}}, "O": {"Al": {"number": 0.205, "median_distance_angstrom": 1.757}, "Si": {"number": 1.752, "median_distance_angstrom": 1.62}, "Sr": {"number": 0.299, "median_distance_angstrom": 2.645}}, "Si": {"O": {"number": 4.0, "median_distance_angstrom": 1.62}}, "Sr": {"O": {"number": 6.211, "median_distance_angstrom": 2.645}}}, "spectrum": {"note": "Near and below the gap it includes the defect states that so fast a quench leaves.", "photon_energy_ev": [6.1, 6.6, 7.1, 7.6, 8.1, 8.6, 9.1, 9.6, 10.1], "epsilon_2": [0.008, 0.024, 0.046, 0.102, 0.193, 0.381, 0.646, 0.927, 1.196]}, "notes_on_the_results": {"remarks": ["HSE06's highest filled and lowest empty levels at Γ, which may be a defect's, lie 5.76, 5.19, 5.85, 5.97 eV apart in the cells. It puts the six levels on each side of the gap 1.09 eV further apart, on average, than r²SCAN does.", "Tauc's line is fitted to the cells' mean r²SCAN spectrum of independent electrons, raised by that much, where α is 30,000 to 200,000 cm⁻¹. α first reaches 10,000 cm⁻¹ at 7.15 eV and 100,000 cm⁻¹ at 8.70 eV.", "The cells' own indices are 1.507, 1.507, 1.518, 1.502, and those cells' mean density is 2.523 g/cm³."]}, "run_times": ["melt and quench on the learned potential PET-MAD-S 1.6 (with VASP's single points, to correct its pressure), 6 runs (98 to 103 atoms): 4,877 to 6,421 s each on 4 vCPUs (AMD EPYC).", "r²SCAN+rVV10 relaxation in VASP, 6 runs (98 to 103 atoms): 148 to 452 s each on 16 vCPUs (AMD EPYC, Intel Xeon).", "r²SCAN response to a field in VASP, 4 runs (98 to 103 atoms): 1,040 to 1,804 s each on 16 vCPUs (AMD EPYC).", "r²SCAN+rVV10 force constants in VASP, 4 runs (98 to 103 atoms): 420 to 1,014 s each on 16 vCPUs (AMD EPYC, Intel Xeon).", "r²SCAN+rVV10 elastic constants in VASP, 6 runs (98 to 103 atoms): 648 to 1,150 s each on 16 vCPUs (AMD EPYC, Intel Xeon).", "HSE06 levels in VASP, 4 runs (98 to 103 atoms): 115 to 216 s each on 16 vCPUs (AMD EPYC, Intel Xeon).", "r²SCAN optical spectrum in VASP, 4 runs (98 to 103 atoms): 339 to 743 s each on 16 vCPUs (AMD EPYC, Intel Xeon).", "r²SCAN response to a field in VASP (again, by damped steps, as the Born charges had missed their sum rule) (103 atoms): 2,386 s on 16 vCPUs (AMD EPYC)."]}